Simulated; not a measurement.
{"formula": "Sr2CaIrO6", "space_group": "Fm-3m", "property": "relaxed structure and formation energy", "method": {"name": "r²SCAN", "program": "dft", "known_error": "On oxides and halides in our tests, it missed measured formation enthalpies by 0.07 eV per atom and volumes by 1% on average. Its competing phases and elements may have used any of our builds. Put on one zero, their energies agreed within 0.13 meV per atom in nine of ten, but about one magnetic run in fifty ended in another state."}, "notes": ["A learned potential took the relaxation's first steps, and DFT finished it. No distortion of lower symmetry was looked for, except any that an order of spins or orbitals brings, so the crystal may be unstable against one.", "The values with spin–orbit coupling rest on a further run, with no atom moved and the spins started along c. All the others leave it out.", "The hull is built from a list of measured and predicted phases of these elements, in the same method. Most of those were relaxed by a learned potential and then loosely by DFT, which in a few left the potential's cell as it was.", "In our tests the cohesive energies of 22 transition metals missed by 0.4 eV per atom on average, and a compound carries its elements' errors in proportion.", "The formation energy is relative to fcc Sr (ferromagnetic in r²SCAN, unlike the real metal; the moments lower that metal by about 8 meV per Sr atom), fcc Ca, fcc Ir and O₂ molecules.", "Its gap is called direct or indirect in the zone of the magnetic cell, which is twice as large as the crystal's primitive cell and folds its bands.", "The magnetic orders were compared without spin–orbit coupling, which is strong on Ir, and can change which is lowest.", "r²SCAN can choose the wrong magnetic order, or give one to a crystal that really has none."], "caution": "Some of these results are doubtful; see the notes after them.", "values": {"formation_energy_eV_per_atom": -2.318, "energy_above_hull_meV_per_atom": 49, "cohesive_energy_eV_per_atom": 5.3, "band_gap_eV": 0.34, "gap_is_direct": false, "least_direct_gap_eV": 0.62, "density_g_per_cm3": 6.02, "volume_Å3_per_atom": 13.89, "magnetic_order": "antiferromagnetic", "kind_of_order_is_decided_in_this_method": true, "net_moment_μB_per_formula_unit": 0.0, "formation_energy_with_spin_orbit_eV_per_atom": -2.327, "band_gap_with_spin_orbit_eV": 0.38, "dimensions_of_bonding": 3, "is_polar": false, "nearest_neighbours_Å": {"Ir–O": 1.91, "Ca–O": 2.2, "Sr–O": 2.91}, "neighbours": {"Sr": "12 O at 2.91 Å [SrO₁₂ cuboctahedron]", "Ca": "6 O at 2.20 Å [CaO₆ octahedron]", "Ir": "6 O at 1.91 Å [IrO₆ octahedron]", "O": "1 Ir at 1.91 Å, 1 Ca at 2.20 Å and 4 Sr at 2.91 Å"}, "shortest_distances_of_other_pairs_Å": {"Sr–Ca": 3.56, "Sr–Ir": 3.56}, "lowest_mixture_of_other_formulas": [{"formula": "Sr3IrO6", "space_group": "P1", "share_of_atoms": 0.667, "formation_energy_eV_per_atom": -2.306, "structure_is_by_analogy": true}, {"formula": "Ca3IrO6", "space_group": "R-3", "share_of_atoms": 0.333, "formation_energy_eV_per_atom": -2.364, "structure_is_from": "OQMD"}], "energy_above_that_mixture_meV_per_atom": 7}, "structure": {"cell": {"a": 8.22}, "sites": [["Sr", "8c", 0.25, 0.25, 0.25], ["Ca", "4a", 0, 0, 0], ["Ir", "4b", 0.5, 0.5, 0.5], ["O", "24e", 0.2678, 0, 0]], "relaxed_in": "r²SCAN", "before_relaxation": {"source": "a calculated one from the Open Quantum Materials Database", "space_group": "Fm-3m", "cell": {"a": 8.199}, "sites": [["Sr", "8c", 0.25, 0.25, 0.25], ["Ca", "4a", 0, 0, 0], ["Ir", "4b", 0.5, 0.5, 0.5], ["O", "24e", 0.2656, 0, 0]]}}, "notes_on_the_results": {"notes": ["Through its 12 O, Sr shares faces with 6 Sr, 4 Ca and 4 Ir, and corners with 12 Sr. Through its 6 O, Ca shares faces with 8 Sr, and corners with 6 Ir. Through its 6 O, Ir shares faces with 8 Sr, and corners with 6 Ca.", "The crystal lies 49 meV per atom above another structure of this formula, one from the Materials Project in space group P2_1/c. That structure has a formation energy of −2.367 eV per atom and 13.8 Å³ per atom, and is listed with 20 atoms in its primitive cell. On its own mesh of k-points, that structure's gap is 0.6 eV in r²SCAN (a full calculation may find another magnetic order, and a gap that differs by about 1 eV). The Materials Project or the COD lists a sample in that space group.", "Without a U, the gap in r²SCAN of a compound with moments on an open d shell can be several times too narrow."]}, "run_times": {"relaxation_and_ground_state": ["The learned potential PET-MAD, first guess at the structure, which DFT may not use (10 atoms): 9 s on 4 vCPUs (AMD EPYC).", "r²SCAN single point, 10 runs: from 5 s (10 atoms, 5×5×5 k-mesh, light settings) to 21 s (20 atoms, 54 k-points, spin-polarised, light settings) on 4 vCPUs (Intel Xeon), summing to 2.0 min.", "r²SCAN single point (20 atoms, 150 k-points, spin-polarised): 12 s on 16 vCPUs (Intel Xeon).", "r²SCAN relaxation (10 atoms, 5×5×5 k-mesh, spin-polarised, 5 steps): 10 s on 4 vCPUs (Intel Xeon).", "r²SCAN relaxation (20 atoms, 150 k-points, spin-polarised, 5 steps): 17 s on 16 vCPUs (Intel Xeon).", "r²SCAN single point with band energies, 3 runs (20 atoms, spin-polarised): from 8 s (150 k-points, bands at 12 k-points) to 26 s (150 k-points, bands at 68 k-points) on 16 vCPUs, summing to 46 s.", "r²SCAN+SOC single point with band energies (20 atoms, 75 k-points, bands at 11 k-points): 47 s on 16 vCPUs (Intel Xeon).", "Together these used 42 vCPU-minutes."]}}